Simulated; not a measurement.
{"formula": "Sr2YBiO6", "space_group": "Pn-3", "property": "Bader charges", "method": {"name": "r²SCAN, with Bader's analysis of the density", "program": "our DFT code", "known_error": "In our tests on over 100 crystals, our DFT code's and VASP's mean charges of an element differed by 0.01 e in the median, and by about 0.3 e at most, in perchlorates, where our DFT code's match a calculation with all the electrons."}, "notes": ["A Bader charge is not an oxidation state: in a salt it's usually smaller, and in an alloy it also counts how the atoms share the space.", "Our own script averages the atoms' charges, and gives any maximum of the density on a bond between two like atoms of a non-metal or metalloid to those atoms.", "The values leave out spin–orbit coupling.", "The remaining notes are on the crystal's structure and ground state.", "The gap in r²SCAN is typically 20 to 30% too narrow, by our tests."], "structure": {"origin_choice": 2, "cell": {"a": 8.437}, "sites": [["Sr", "2a", 0.25, 0.25, 0.25], ["Sr", "6d", 0.25, 0.75, 0.75], ["Y", "4b", 0, 0, 0], ["Bi", "4c", 0.5, 0.5, 0.5], ["O", "24h", 0.0342, 0.5412, 0.7579]], "relaxed_in": "r²SCAN", "starting_structure": "a calculated one from the Materials Project"}, "values": {"mean_charges_e": {"Sr": 1.64, "Y": 2.21, "Bi": 2.62, "O": -1.35}, "mean_basin_volumes_Å3": {"Sr": 17.5, "Y": 11.9, "Bi": 12.1, "O": 15.2}}, "ground_state": {"method": "r²SCAN", "program": "our DFT code", "energy_above_hull_meV_per_atom": 32, "magnetic_order": "none"}, "notes_on_the_results": {"notes": ["The remaining notes are on the crystal's structure and ground state.", "The crystal lies 32 meV per atom above another structure of this formula, one built by analogy with a form of Sr₂DyBiO₆, in space group P2_1/c."]}, "run_times": {"this_property": ["Our DFT code, r²SCAN single point with Bader charges (40 atoms, 5×5×5 k-mesh): 26 s on 16 vCPUs (Intel Xeon)."]}}